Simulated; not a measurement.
{"series": "The ions of Ru(MeCp)X, in the gas", "what_changes": "the ligand X", "about": "These values are gathered from the members' own records, and the series may have further members that aren't given here. A pair of members is compared in the methods that have both. The methods disagree on it if two put it in opposite orders, each by more than any stated margin, and it's otherwise too close to tell if one is within that margin. Signs are counted likewise. A percentage is null where the mean size is within the margin. Agreement between methods doesn't show that they're right.", "quantities": [{"quantity": "the vertical ionisation energy, in eV", "methods_and_checks": ["Single points in PySCF, in a triple-zeta basis with diffuse functions (quadruple zeta for CCSD(T)), on ωB97X-D3(BJ) structures, with a shared spin–orbit shift and, unless the value is vertical, zero-point energy. A member may never have been made. The check that follows covers only the members that are marked as within it. On 24 measured vertical ionisation energies of transition metals' compounds (d⁰ and d¹⁰ halides and oxides, metallocenes and two carbonyls), ωB97M-V is off by a mean of 0.22 eV (2.3%), which passes the limit of 5% that was set beforehand, as do its trends."], "members": [{"member": "Ru(MeCp)2 (X = MeCp, methylcyclopentadienyl)", "note": "It's within the check. In PBE0-D3(BJ) and r²SCAN-D4, Ru(MeCp)2⁺ at the neutral's structure slid away from the electronic state that it started in.", "ωB97M-V": 7.12, "PBE0-D3(BJ)": 7.01, "r²SCAN-D4": 7.03, "B2GP-PLYP-D3(BJ)": 7.27}, {"member": "Ru(MeCp)(dmpd) (X = dmpd, 2,4-dimethylpentadienyl)", "ωB97M-V": 6.98, "PBE0-D3(BJ)": 6.92, "r²SCAN-D4": 6.9, "B2GP-PLYP-D3(BJ)": 7.16}, {"member": "Ru(MeCp)H (X = H)", "ωB97M-V": 7.25, "PBE0-D3(BJ)": 7.16, "r²SCAN-D4": 7.14, "B2GP-PLYP-D3(BJ)": 7.32, "CCSD(T)": 7.38}, {"member": "Ru(MeCp)(NH2) (X = NH2, amido)", "ωB97M-V": 7.0, "PBE0-D3(BJ)": 6.89, "r²SCAN-D4": 6.82, "B2GP-PLYP-D3(BJ)": 7.01, "CCSD(T)": 7.08}], "agreement": {"margin": 0.05, "all methods": {"on_each_member's_sign": {"agree": 4, "disagree": 0}, "on_each_pair's_order": {"agree": 4, "disagree": 0, "too_close_to_tell": 2}}, "PBE0-D3(BJ) against ωB97M-V": {"on_each_member's_sign": {"agree": 4, "disagree": 0}, "on_each_pair's_order": {"agree": 5, "disagree": 0, "too_close_to_tell": 1}, "mean_difference": -0.0925, "mean_absolute_difference_as_percent_of_the_mean_size": 1.3, "mean_absolute_difference_in_changes_between_members_as_percent_of_their_mean_size": 18.3}, "r²SCAN-D4 against ωB97M-V": {"on_each_member's_sign": {"agree": 4, "disagree": 0}, "on_each_pair's_order": {"agree": 5, "disagree": 0, "too_close_to_tell": 1}, "mean_difference": -0.115, "mean_absolute_difference_as_percent_of_the_mean_size": 1.6, "mean_absolute_difference_in_changes_between_members_as_percent_of_their_mean_size": 34.4}, "B2GP-PLYP-D3(BJ) against ωB97M-V": {"on_each_member's_sign": {"agree": 4, "disagree": 0}, "on_each_pair's_order": {"agree": 4, "disagree": 0, "too_close_to_tell": 2}, "mean_difference": 0.102, "mean_absolute_difference_as_percent_of_the_mean_size": 1.4, "mean_absolute_difference_in_changes_between_members_as_percent_of_their_mean_size": 63.4}, "CCSD(T) against ωB97M-V": {"on_each_member's_sign": {"agree": 2, "disagree": 0}, "on_each_pair's_order": {"agree": 1, "disagree": 0}, "mean_difference": 0.105, "mean_absolute_difference_as_percent_of_the_mean_size": 1.5, "mean_absolute_difference_in_changes_between_members_as_percent_of_their_mean_size": 20.0}}}, {"quantity": "the adiabatic ionisation energy, in eV", "methods_and_checks": ["Single points in PySCF, in a triple-zeta basis with diffuse functions (quadruple zeta for CCSD(T)), on ωB97X-D3(BJ) structures, with a shared spin–orbit shift and, unless the value is vertical, zero-point energy. A member may never have been made. Each ion has the lowest form that any start reached. Other isomers weren't searched for, and may lie lower. The check that follows covers only the members that are marked as within it. On 23 measured adiabatic ionisation energies of transition metals' compounds (small oxides, carbonyls, Cp compounds and three monofluorides), ωB97M-V is off by a mean of 0.22 eV (2.9%), which passes the limit of 5% that was set beforehand, as do its trends."], "members": [{"member": "Ru(MeCp)2 (X = MeCp, methylcyclopentadienyl)", "ωB97M-V": 6.92, "PBE0-D3(BJ)": 6.88, "r²SCAN-D4": 6.85, "B2GP-PLYP-D3(BJ)": 7.07}, {"member": "Ru(MeCp)(dmpd) (X = dmpd, 2,4-dimethylpentadienyl)", "ωB97M-V": 6.54, "PBE0-D3(BJ)": 6.48, "r²SCAN-D4": 6.45, "B2GP-PLYP-D3(BJ)": 6.68}, {"member": "Ru(MeCp)H (X = H)", "ωB97M-V": 6.94, "PBE0-D3(BJ)": 6.87, "r²SCAN-D4": 6.83, "B2GP-PLYP-D3(BJ)": 7.0, "CCSD(T)": 7.07}, {"member": "Ru(MeCp)(NH2) (X = NH2, amido)", "ωB97M-V": 6.82, "PBE0-D3(BJ)": 6.73, "r²SCAN-D4": 6.67, "B2GP-PLYP-D3(BJ)": 6.84, "CCSD(T)": 6.93}], "agreement": {"margin": 0.05, "all methods": {"on_each_member's_sign": {"agree": 4, "disagree": 0}, "on_each_pair's_order": {"agree": 5, "disagree": 0, "too_close_to_tell": 1}}, "PBE0-D3(BJ) against ωB97M-V": {"on_each_member's_sign": {"agree": 4, "disagree": 0}, "on_each_pair's_order": {"agree": 5, "disagree": 0, "too_close_to_tell": 1}, "mean_difference": -0.065, "mean_absolute_difference_as_percent_of_the_mean_size": 1.0, "mean_absolute_difference_in_changes_between_members_as_percent_of_their_mean_size": 12.3}, "r²SCAN-D4 against ωB97M-V": {"on_each_member's_sign": {"agree": 4, "disagree": 0}, "on_each_pair's_order": {"agree": 5, "disagree": 0, "too_close_to_tell": 1}, "mean_difference": -0.105, "mean_absolute_difference_as_percent_of_the_mean_size": 1.5, "mean_absolute_difference_in_changes_between_members_as_percent_of_their_mean_size": 20.0}, "B2GP-PLYP-D3(BJ) against ωB97M-V": {"on_each_member's_sign": {"agree": 4, "disagree": 0}, "on_each_pair's_order": {"agree": 5, "disagree": 0, "too_close_to_tell": 1}, "mean_difference": 0.0925, "mean_absolute_difference_as_percent_of_the_mean_size": 1.4, "mean_absolute_difference_in_changes_between_members_as_percent_of_their_mean_size": 36.2}, "CCSD(T) against ωB97M-V": {"on_each_member's_sign": {"agree": 2, "disagree": 0}, "on_each_pair's_order": {"agree": 1, "disagree": 0}, "mean_difference": 0.12, "mean_absolute_difference_as_percent_of_the_mean_size": 1.7, "mean_absolute_difference_in_changes_between_members_as_percent_of_their_mean_size": 16.7}}}, {"quantity": "the adiabatic electron affinity, in eV", "methods_and_checks": ["Single points in PySCF, in a triple-zeta basis with diffuse functions (quadruple zeta for CCSD(T)), on ωB97X-D3(BJ) structures, with a shared spin–orbit shift and, unless the value is vertical, zero-point energy. A member may never have been made. Each ion has the lowest form that any start reached. Other isomers weren't searched for, and may lie lower. The check that follows covers only the members that are marked as within it. On 36 measured adiabatic electron affinities of transition metals' compounds (mostly oxides and carbonyls, with only two halides), ωB97M-V is off by a mean of 0.20 eV (9.8%), which passes the limit of 12% that was set beforehand, as do its trends."], "members": [{"member": "Ru(MeCp)2 (X = MeCp, methylcyclopentadienyl)", "note": "No form of Ru(MeCp)2⁻ was found that holds its electron and lies less than 1 eV above Ru(MeCp)2, in ωB97X-D3(BJ) and without zero-point energy."}, {"member": "Ru(MeCp)(dmpd) (X = dmpd, 2,4-dimethylpentadienyl)", "note": "Ru(MeCp)(dmpd)⁻ has 1 stretched or broken Ru–C bond (3.92 Å). So this value isn't comparable with an intact ion's. In ωB97M-V the anion lies above the neutral and a free electron, so it's at best metastable.", "ωB97M-V": -0.56, "PBE0-D3(BJ)": -0.54, "r²SCAN-D4": -0.41}, {"member": "Ru(MeCp)H (X = H)", "note": "The quartet of Ru(MeCp)H⁻ lies too close to its doublet to be sure of its spin. "}, {"member": "Ru(MeCp)(NH2) (X = NH2, amido)", "ωB97M-V": 0.19, "PBE0-D3(BJ)": 0.2, "r²SCAN-D4": 0.32, "B2GP-PLYP-D3(BJ)": 0.28, "CCSD(T)": 0.31}]}, {"quantity": "the peak of the total cross section for ionisation by electrons, in Å²", "methods_and_checks": ["The binary-encounter-Bethe (BEB) model, on PySCF's Hartree–Fock orbitals with its threshold moved to DFT's ionisation energy, or on G₀W₀'s levels from ωB97X-D3(BJ). Both have core potentials beyond Ne. On 1 measured peak cross section of a transition metal's compound, BEB on Hartree–Fock's levels is off by 0.30 Å² (2.0%), but that is too few to judge."], "members": [{"member": "Ru(MeCp)2 (X = MeCp, methylcyclopentadienyl)", "BEB on Hartree–Fock's levels": 33.5, "BEB on G₀W₀'s levels": 38.4}, {"member": "Ru(MeCp)(dmpd) (X = dmpd, 2,4-dimethylpentadienyl)", "BEB on Hartree–Fock's levels": 37.3, "BEB on G₀W₀'s levels": 42.5}, {"member": "Ru(MeCp)H (X = H)", "BEB on Hartree–Fock's levels": 19.7, "BEB on G₀W₀'s levels": 23.1}, {"member": "Ru(MeCp)(NH2) (X = NH2, amido)", "BEB on Hartree–Fock's levels": 22.1, "BEB on G₀W₀'s levels": 26.2}], "agreement": {"BEB on G₀W₀'s levels against BEB on Hartree–Fock's levels": {"on_each_member's_sign": {"agree": 4, "disagree": 0}, "on_each_pair's_order": {"agree": 6, "disagree": 0}, "mean_difference": 4.4, "mean_absolute_difference_as_percent_of_the_mean_size": 15.6, "mean_absolute_difference_in_changes_between_members_as_percent_of_their_mean_size": 9.7}}}, {"quantity": "the mean static electronic polarisability, in Å³", "methods_and_checks": ["ωB97M-V without its VV10 term, in PySCF, with all electrons in x2c-TZVPPall and diffuse functions. The polarisability is the electronic part alone, from the dipole in small static fields. The check that follows covers only the members that are marked as within it. On 16 measured polarisabilities (of hydrides, halides, three metallocenes and OsO4), ωB97M-V is off by a mean of 0.31 Å³ (3.6%), which passes the limit of 6% that was set beforehand, as do its trends."], "members": [{"member": "Ru(MeCp)2 (X = MeCp, methylcyclopentadienyl)", "note": "It's within the check.", "ωB97M-V": 23.1}, {"member": "Ru(MeCp)(dmpd) (X = dmpd, 2,4-dimethylpentadienyl)", "ωB97M-V": 26.1}, {"member": "Ru(MeCp)H (X = H)", "ωB97M-V": 14.9}, {"member": "Ru(MeCp)(NH2) (X = NH2, amido)", "ωB97M-V": 16.2}]}]}